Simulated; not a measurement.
{"film": "amorphous In–Ga–Zn oxide (In:Ga:Zn = 2:1:3)", "defect": "an oxygen vacancy", "method": "Plane-wave PAW DFT in VASP 6.6.1, with the potentials In_d, Ga_d_GW, Zn, O and H, at 450 eV, in a periodic amorphous cell of about 72 metal atoms, made self-consistent at the one k-point (¼, ¼, ¼). Each run begins with a rough one in PBEsol, which in a charged cell gives a BRMIX warning, as it starts from neutral atoms. Every run is a single point at a structure that r²SCAN relaxed in our DFT code, in a cell that a learned potential had quenched. A defect's structure is a minimum from a search about one site. It needn't be the lowest there, nor its charge the stable one. The cell has one defect for about 100 O, and a uniform background cancels any charge. Its O are matched to the perfect film's by the least movement, which also names any vacant site, and a distance from the defect is from the nearest of that site and its H. The O K edge is the absorption of X-rays by one O's 1s electron, in the dipole approximation, as the mean of three polarisations. The cell is made self-consistent, without spin, with a whole 1s electron or half of one taken from that O and from the cell, in the meta-GGA r²SCAN or LAK. With that density held, the empty levels are found at four special k-points. A line's energy is its level, plus the cost in total energy of the whole hole in the same functional, plus one constant for each method, which puts crystalline ZnO's highest peak at 537.6 eV, the median of seven published spectra, which span 1.1 eV. Lines are Gaussians, 1 eV wide at half height, and there are no vibrations or excitations of a second electron. Everything is for 528 to 548 eV. The edge is where the cross-section first reaches 0.25 Mb, the mean energy is weighted by it, and a peak is a maximum that stands out by 3% of the highest. An initial-state shift is the depth of r²SCAN's 1s level with no hole, less the mean in the perfect cell. For that, the levels of the half of the atoms that lie furthest from the defect are aligned with the perfect cell's. The O is the hydroxyl's, or at a vacancy the one within 4 Å whose level the vacancy changes most, up or down. It's compared with the O at the same site of the perfect film. A film's spectrum would be the mean over all its O. In, Ga and Zn count as bonded to O within 2.65, 2.35 and 2.5 Å, and to H within 2.45, 2.2 and 2.25, and H to O within 1.3.", "film's_making": "The film is modelled by 7 cubic, periodic and stoichiometric cells of 162 atoms, with no surface and no hydrogen of their own. A learned potential cooled each from a melt, at 10 K/ps from 1,900 to 700 K, at no pressure. 3 more of this film's cells were dropped for beginning to crystallise. r²SCAN relaxed the cells to zero pressure, though a cube keeps a shear stress of about 1 GPa, and aged them: it put a vacancy (neutral, and +2) or a proton at each O, or a hydride beside each metal atom, relaxed, undid that and relaxed again, and kept any form that was over 0.04 eV lower with no O–O or metal–metal bond. A wider search can still find lower ones. A sputtered or ALD film isn't made so, and its structure may differ.", "known_errors": "At three sites in r²SCAN with a whole hole, a 3×3×3 mesh in place of the four k-points changed the cross-section by 1% on average, and moved the edge and peaks by at most 0.1 eV, though a faint peak can come or go. No larger cell was tried, and no second code has repeated a spectrum.", "lab_check": "Six measured peaks of crystalline β-Ga₂O₃, In₂O₃ and Mg(OH)₂ were compared with our nearest ones. On the scale that we had fixed beforehand, from the highest peaks of ZnO and MgO, r²SCAN's with a whole hole were 1.0 eV off on average, or 30% of the peaks' spacing, which misses our bar of 15%. That matched different peaks of MgO, so after seeing the spectra we set the scale here on ZnO alone. On it the miss is 0.5 eV (15%) with a whole hole in either functional, which is no fresh test. Half a hole does as well on the oxides, but gives no separate first peak in the hydroxide. The heights weren't checked, and we found no measured spectrum of a film like these or of a defect.", "series": "O K edges: oxygen vacancies in amorphous In–Ga–Zn oxide (In:Ga:Zn = 2:1:3)", "cell": {"name": "cell 3, site 151", "atoms_with_no_defect": "In24 Ga12 Zn36 O90", "side_Å": 12.69, "film's_density_g/cm³": 6.06}, "charge": "0", "metals_about_the_vacant_site_in_the_perfect_film": "In3", "atoms_within_4_Å_of_the_defect_or_described_below,_by_their_numbers_in_this_cell,_xyz_in_Å": "the vacant site: 0.00 0.00 0.00; In 12: 0.16 1.90 0.05; In 21: 1.68 -0.81 0.77; O 110: 0.64 -2.50 -0.29; In 16: -0.17 -1.57 -2.09; Ga 28: -2.33 0.11 1.35; O 86: -1.97 1.86 0.76; O 147: -1.82 -1.76 1.70; O 77: 2.19 0.84 2.04; O 141: 0.48 2.05 -2.33; O 115: -3.12 -0.16 -0.35; Ga 25: -0.94 -3.02 0.59; O 78: 1.78 -0.86 -2.60; O 127: -1.22 0.49 3.00; O 152: 1.15 -1.93 2.49; O 148: -1.79 -2.69 -1.06; O 79: -1.41 -0.36 -3.19; Zn 52: -0.48 -1.40 3.20; Zn 56: 0.68 1.30 3.21; O 130: 0.11 2.85 2.16; Zn 48: -3.28 1.76 -0.73; O 158: 1.91 3.34 -0.13; In 1: 2.19 1.11 -3.03; Zn 60: -1.01 1.49 -3.51; O 120: 3.67 -1.52 0.40", "about_this_form": ["In r²SCAN this form's highest filled level lies 0.3 to 0.7 eV under the conduction edge. "], "O": "atom 110", "is": "the most changed O within 4 Å", "neighbours_(and_how_many_O_each_metal_has)": "Ga at 1.88 Å (4 O), In at 2.18 Å (5 O), In at 2.25 Å (4 O), In at 2.34 Å (5 O)", "from_the_defect_Å": 2.6, "in_the_perfect_film": "Ga at 1.87 Å (4 O), In at 2.22 Å (5 O), In at 2.22 Å (5 O), In at 2.23 Å (6 O)", "moved_from_there_Å": 0.17, "initial-state_shift_in_r²SCAN_eV": 0.19, "of_which_the_change_from_the_perfect_film_eV": 0.23, "absorption_in_the_perfect_film": {"cross-section_in_Mb_at_every_0.5_eV_from_528_eV": {"r²SCAN, whole hole": "0.00 0.00 0.00 0.00 0.00 0.01 0.05 0.17 0.33 0.46 0.68 0.92 0.99 0.84 0.66 0.69 0.86 0.90 0.76 0.67 0.65 0.68 0.70 0.69 0.66 0.65 0.61 0.49 0.41 0.37 0.32 0.30 0.33 0.37 0.35 0.34 0.32 0.31 0.31 0.31 0.31", "r²SCAN, half a hole": "0.00 0.00 0.00 0.00 0.01 0.05 0.13 0.25 0.34 0.45 0.57 0.76 0.93 0.89 0.77 0.78 0.95 1.03 0.94 0.84 0.82 0.87 0.90 0.85 0.81 0.82 0.75 0.64 0.54 0.44 0.38 0.40 0.45 0.43 0.41 0.38 0.36 0.35 0.34 0.34 0.36", "LAK, whole hole": "0.00 0.00 0.00 0.00 0.00 0.02 0.07 0.19 0.33 0.45 0.66 0.88 0.94 0.81 0.69 0.72 0.84 0.86 0.71 0.62 0.62 0.65 0.67 0.67 0.64 0.62 0.58 0.48 0.40 0.37 0.32 0.29 0.32 0.36 0.34 0.32 0.31 0.30 0.31 0.31 0.32"}, "peaks_in_eV_(and_Mb)": {"r²SCAN, whole hole": "533.9 (1.00), 536.3 (0.91), 539.1 (0.70), 544.6 (0.37)", "r²SCAN, half a hole": "534.1 (0.94), 536.4 (1.03), 538.9 (0.90), 544.1 (0.45)", "LAK, whole hole": "533.9 (0.95), 536.3 (0.88), 539.3 (0.67), 544.5 (0.36)"}, "edge_eV": {"r²SCAN, whole hole": 531.73, "r²SCAN, half a hole": 531.51, "LAK, whole hole": 531.69}, "mean_energy_eV": {"r²SCAN, whole hole": 538.46, "r²SCAN, half a hole": 538.69, "LAK, whole hole": 538.46}}, "absorption_with_the_defect": {"cross-section_in_Mb_at_every_0.5_eV_from_528_eV": {"r²SCAN, whole hole": "0.00 0.00 0.00 0.00 0.01 0.04 0.12 0.27 0.59 0.82 0.89 0.90 0.78 0.61 0.56 0.68 0.82 0.81 0.69 0.58 0.53 0.55 0.62 0.64 0.61 0.62 0.57 0.46 0.42 0.39 0.34 0.32 0.34 0.37 0.37 0.38 0.38 0.36 0.33 0.31 0.31", "r²SCAN, half a hole": "0.00 0.00 0.00 0.01 0.04 0.10 0.20 0.44 0.72 0.79 0.74 0.81 0.84 0.74 0.71 0.82 0.99 1.00 0.84 0.71 0.68 0.73 0.79 0.74 0.71 0.71 0.65 0.59 0.54 0.45 0.40 0.41 0.43 0.42 0.44 0.45 0.43 0.39 0.35 0.34 0.36", "LAK, whole hole": "0.00 0.00 0.00 0.00 0.01 0.05 0.13 0.30 0.60 0.79 0.86 0.85 0.73 0.59 0.58 0.70 0.80 0.76 0.65 0.54 0.52 0.54 0.59 0.61 0.59 0.60 0.55 0.44 0.40 0.38 0.33 0.32 0.34 0.36 0.36 0.37 0.36 0.35 0.33 0.32 0.32"}, "peaks_in_eV_(and_Mb)": {"r²SCAN, whole hole": "533.3 (0.90), 536.2 (0.84), 539.4 (0.64), 545.7 (0.39)", "r²SCAN, half a hole": "532.4 (0.79), 533.8 (0.85), 536.2 (1.02), 539.0 (0.79), 545.4 (0.45)", "LAK, whole hole": "533.2 (0.87), 536.1 (0.80), 539.4 (0.61), 545.6 (0.37)"}, "edge_eV": {"r²SCAN, whole hole": 531.46, "r²SCAN, half a hole": 531.14, "LAK, whole hole": 531.4}, "mean_energy_eV": {"r²SCAN, whole hole": 538.36, "r²SCAN, half a hole": 538.4, "LAK, whole hole": 538.34}}, "change_from_the_perfect_film_eV": {"edge": {"r²SCAN, whole hole": -0.28, "r²SCAN, half a hole": -0.37, "LAK, whole hole": -0.29}, "mean energy": {"r²SCAN, whole hole": -0.11, "r²SCAN, half a hole": -0.29, "LAK, whole hole": -0.12}}, "run_times": ["r²SCAN ground state, with core levels and field gradients, in VASP, 2 runs (161 to 162 atoms): 637 to 731 s each on 16 vCPUs (AMD EPYC, Intel Xeon).", "r²SCAN single point with a core hole, and its absorption at that density, in VASP, 2 runs (161 to 162 atoms): 1,824 to 2,335 s each on 16 vCPUs (AMD EPYC).", "r²SCAN single point with half a core hole, and its absorption at that density, in VASP, 2 runs (161 to 162 atoms): 1,907 to 1,949 s each on 16 vCPUs (Intel Xeon).", "LAK single point with a core hole, and its absorption at that density, in VASP, 2 runs (161 to 162 atoms): 1,952 to 2,130 s each on 16 vCPUs (Intel Xeon).", "LAK ground state, with core levels and field gradients, in VASP, 2 runs (161 to 162 atoms): 588 to 962 s each on 16 vCPUs (AMD EPYC)."]}